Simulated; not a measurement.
{"formula": "Na2HgSnSe4", "space_group": "I-4", "property": "band gap", "method": {"name": "HSE06, without phonons or spin–orbit coupling, but for the values that name the coupling", "program": "dft", "known_error": "In our tests on 150 semiconductors to which it gave 1 to 4 eV, HSE06 missed the measured gap by 0.3 eV on average, and was up to about 1 eV too narrow in ionic ones."}, "notes": ["The change that spin–orbit coupling makes to the gap is from HSE06 made self-consistent with it.", "In our tests on 16 gaps under 4 eV, HSE06 with the coupling was 0.2 eV narrower than measured on average, and it can be 1 eV narrower in an ionic crystal."], "structure": {"cell": {"a": 6.822, "c": 10.253}, "sites": [["Na", "2a", 0, 0, 0], ["Na", "2c", 0, 0.5, 0.25], ["Hg", "2b", 0, 0, 0.5], ["Sn", "2d", 0, 0.5, 0.75], ["Se", "8g", 0.2161, 0.2647, 0.6243]], "relaxed_in": "r²SCAN+rVV10", "starting_structure": "a calculated one, made by putting other elements into a structure from the Materials Project or the Crystallography Open Database and relaxing it with the learned potential PET-OMat"}, "values": {"band_gap_eV": 1.93, "gap_type": "direct", "valence_top_at": "Γ", "conduction_bottom_at": "Γ", "least_direct_gap_eV": 1.93, "band_gap_with_spin_orbit_eV": 1.86, "least_direct_gap_with_spin_orbit_eV": 1.86}, "ground_state": {"method": "r²SCAN+rVV10", "program": "dft", "energy_above_hull_meV_per_atom": 45, "band_gap_eV": 1.44, "band_gap_with_spin_orbit_eV": 1.4, "magnetic_order": "none"}, "run_times": {"this_property": ["HSE06 single point, 2 runs (8 atoms): 7 s (16 k-points) and 30 s (4×4×4 k-mesh) on 16 vCPUs.", "HSE06+SOC single point (8 atoms, 16 k-points): 27 s on 16 vCPUs (AMD EPYC).", "Together these used 17 vCPU-minutes."]}}